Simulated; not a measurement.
{"formula": "AlCrO3", "space_group": "R-3", "property": "magnetic ordering temperature, exchange couplings and magnons", "method": {"name": "r²SCAN linear response, with a classical Monte Carlo", "program": "The DFT code and UppASD 6.0.2", "known_error": "On insulators it came within a fifth of the measured ordering temperature for 10 of 16 in our first test, but within a quarter for only 3 of 11 in a second, where it gave 0.5 to 5 times the measured one."}, "notes": ["The spins are turned slightly, with all the electrons free to relax, and the energy is mapped on E = −Σ J e·e over pairs of unit vectors, so a positive J favours parallel spins.", "The magnons are from linear spin-wave theory without anisotropy.", "The response is on a k-mesh of 108 points, with 212 empty bands and a smearing of 0.05 eV.", "The response leaves out the U with which the crystal was relaxed.", "The Curie–Weiss temperature is much rougher than an ordering temperature, and can have the wrong sign where couplings compete.", "A coupling's neighbours are the number of such pairs that an atom of its first site has, on average.", "With the same couplings, quantum spins S would have mean-field and Curie–Weiss temperatures (S + 1)/S times as large as these classical ones.", "For Cr, Mn, Fe and Ni, r²SCAN's couplings are about 1.1 to 1.7 times too strong (judging by Alaei et al., arXiv:2504.15764). Classical spins order too low, which partly hides that in the temperature.", "The remaining notes are on the crystal's structure and ground state.", "In our tests on oxides, the gap in r²SCAN with a U missed measured ones by 0.5 eV on average, and was about as often too wide as too narrow.", "r²SCAN+U can choose the wrong magnetic order, or give one to a crystal that really has none."], "caution": "Some of these results are doubtful; see the notes after them.", "values": {"neel_temperature_K": 197, "mean_field_temperature_K": 406, "curie_weiss_temperature_K": -406, "model_keeps_the_order": true, "magnon_bandwidth_meV": 73, "fastest_magnon_speed_km_per_s": 22, "slowest_magnon_speed_km_per_s": 7.0, "mean_spins_with_what_they_induce_μB": {"Cr": 2.9}, "chief_couplings": [{"pair": "Cr–Cr", "distance_Å": 2.83, "neighbours": 3, "spins": "opposed", "J_meV": -34.7}, {"pair": "Cr–Cr", "distance_Å": 4.08, "neighbours": 1, "spins": "parallel", "J_meV": -0.6}, {"pair": "Cr–Cr", "distance_Å": 4.86, "neighbours": 6, "spins": "parallel", "J_meV": -0.35}, {"pair": "Cr–Cr", "distance_Å": 5.61, "neighbours": 3, "spins": "parallel", "J_meV": 0.6}, {"pair": "Cr–Cr", "distance_Å": 5.61, "neighbours": 3, "spins": "opposed", "J_meV": -0.3}]}, "structure": {"cell": {"a": 4.856, "c": 13.397}, "sites": [["Cr", "6c", 0, 0, 0.1521], ["Al", "6c", 0, 0, 0.351], ["O", "18f", 0.0102, 0.3104, 0.2533]], "relaxed_in": "r²SCAN+U (U = 1 eV on Cr)", "starting_structure": "a guess, made by putting other elements into a known structure and scaling its cell"}, "ground_state": {"method": "r²SCAN+U", "program": "dft", "energy_above_hull_meV_per_atom": 12, "magnetic_order": "antiferromagnetic"}, "notes_on_the_results": {"notes": ["In this calculation it is an insulator.", "All of one atom's couplings add up to: Cr +105 meV. In such a sum each counts as positive where it favours this order. The model fades them out between 7 and 14 Å, and each sum is of the faded ones, though the chief couplings are given whole. In the model, parallel spins lie 105 meV per spin above this order, with the structure held.", "In the model this order is stable against every small turn, so no spiral, canting or other order lies lower.", "In one direction its order has next to no stiffness, since its layers or chains are hardly coupled or since couplings cancel, and a lone layer or chain of such spins never quite orders. So the Monte Carlo's figure is only an estimate: the temperature at which the order spreads across the finite sample that was simulated, or across one of its layers. Whether and where the real crystal orders would depend on its anisotropy and on quantum fluctuations, which are left out."]}, "run_times": {"this_property": ["r²SCAN single point (20 atoms, 98 k-points, spin-polarised, light settings): 12 s on 4 vCPUs (AMD EPYC).", "r²SCAN single point with exchange couplings (20 atoms, 108 k-points, spin-polarised): 2.9 min on 16 vCPUs (AMD EPYC).", "UppASD, classical Heisenberg Monte Carlo temperature scan with the model's ground state and spin waves (4 spins and 494 couplings per cell, supercells of some thousands of spins): 43 s on 16 vCPUs (Intel Xeon).", "Together these used 59 vCPU-minutes."]}}